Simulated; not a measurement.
{"formula": "EuCo2(AsO4)2", "space_group": "R-3", "property": "magnetic moments under pressure", "method": {"name": "r²SCAN+U (U = 2.3 eV on Co), from cells of slightly less and more volume with the shape and atoms relaxed, at 0 K", "program": "dft", "known_error": "In our tests of r²SCAN on three strongly magnetic metals, the net moment's fall with pressure was within 12% of the measured one in two of them, but three times too small in YFe₂, and in 29 crystals whose d ln m/d ln V was 1 or more, another meta-GGA found no magnetic order in half, and typically differed by a factor of two in the rest."}, "notes": ["The remaining notes are on the crystal's structure and ground state.", "r²SCAN can make the volume of a compound of divalent Eu 5% too small.", "Going by its formulas, the lowest mixture of competing phases holds more trivalent Eu than the crystal does. r²SCAN binds that ion too weakly, and so puts the crystal too low against that mixture, by up to about 50 meV per atom.", "r²SCAN+U can choose the wrong magnetic order, or give one to a crystal that really has none."], "caution": "The crystal's structure or ground state is in some doubt; see the notes after the results.", "structure": {"cell": {"a": 4.996, "c": 21.935}, "sites": [["Eu", "3a", 0, 0, 0], ["Co", "6c", 0, 0, 0.1725], ["As", "6c", 0, 0, 0.4195], ["O", "6c", 0, 0, 0.344], ["O", "18f", 0.0012, 0.3524, 0.7775]], "relaxed_in": "r²SCAN+U (U = 2.3 eV on Co)", "starting_structure": "a calculated one from the Open Quantum Materials Database"}, "values": {"log_moment_slope_with_log_volume": 0.08, "hydrostatic_bulk_modulus_GPa": 64.7}, "ground_state": {"method": "r²SCAN+U", "program": "dft", "energy_above_hull_meV_per_atom": 62, "magnetic_order": "ferrimagnetic", "kind_of_order_is_decided_in_this_method": false}, "notes_on_the_results": {"notes": ["With 2% less and more volume (steps of 0.02 in ln V), and the shape and atoms relaxed, in the same magnetic order, the pressure changes by +1.41 and −1.18 GPa, which is a bulk modulus of 64.7 GPa. Each 1% of volume changes a by 0.11% and c by 0.77%.", "The integral of the spin density's size, which is 1.01 μB per atom, changes by −0.17% when squeezed and by +0.14% when stretched, so d ln m/d ln V is 0.08. The net moment changes by +0.002 and +0.001 μB per formula unit.", "The remaining notes are on the crystal's structure and ground state.", "Another structure of this formula, one built by analogy in space group P-1, lies 25 meV per atom below the crystal.", "The magnetic order is undecided, since the lowest states are too close to rank with confidence.", "The Co ions lie on a symmetry axis and, by a rough count from the net moment, may have their d level partly filled. Uniform strains that split it led to no clearly lower state, but no run started from a Jahn–Teller distortion that alternates from ion to ion. So r²SCAN+U could have missed a gap that needs such a distortion, or an order of the orbitals or charges.", "r²SCAN puts europium's filled 4f states too high, which often closes a gap, and then makes its magnetic order unreliable. In that functional the crystal's electrons nearly fill whole bands, so the real one may well be a semiconductor."]}, "run_times": {"this_property": ["r²SCAN+U relaxation in a fixed cell, 7 runs (13 atoms, 675 k-points, spin-polarised): from 29 s (2 steps) to 75 s (4 steps) on 16 vCPUs (Intel Xeon), summing to 5.3 min."]}}